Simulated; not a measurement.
{"formula": "TlFeVS3", "space_group": "P2_1/m", "property": "refractive index and optical absorption", "method": {"name": "r²SCAN by independent particles, moved to HSE06's gap, without excitons, local fields, phonons or spin–orbit coupling", "program": "dft", "known_error": "We have no test on magnets, and in our tests on 54 other crystals with direct gaps over 1.2 eV, it missed the refractive index measured below the gap by 3% on average."}, "notes": ["HSE06 can open a false gap in a magnetic chalcogenide, pnictide or intermetallic compound of V, Cr, Fe, Co or Ni that is really a metal, or make a real gap far too wide: in one of our tests three times the measured one.", "The onsets share the error of HSE06's gap. In our tests on 44 magnetic insulators of 3d metals, HSE06 missed the measured gap, mostly an edge of absorption, by 0.7 eV on average, and was usually too wide.", "The remaining notes are on the crystal's structure and ground state.", "r²SCAN's large moments can open a gap in a chalcogenide or pnictide of Fe, Co or Ni that is really a metal, as FeSe is, though a real gap may also be over twice as wide.", "r²SCAN can choose the wrong magnetic order, or give one to a crystal that really has none."], "caution": "Some of these results are doubtful; see the notes after them.", "structure": {"cell": {"a": 8.042, "b": 3.624, "c": 9.468, "beta": 114.12}, "sites": [["Tl", "2e", 0.0231, 0.25, 0.2503], ["Fe", "2e", 0.4584, 0.25, 0.8746], ["V", "2e", 0.5409, 0.25, 0.343], ["S", "2e", 0.2456, 0.25, 0.6368], ["S", "2e", 0.3426, 0.25, 0.0615], ["S", "2e", 0.6526, 0.25, 0.6259]], "relaxed_in": "r²SCAN", "starting_structure": "a calculated one from the Open Quantum Materials Database"}, "values": {"refractive_index_at_long_wavelengths": 3.12, "electronic_permittivity": 9.75, "refractive_index_at_589_nm": 3.59, "refractive_index_at_589_nm_by_polarisation": {"at 12° from a": 3.0, "at 12° from c": 3.9, "along b": 3.84}, "birefringence_at_long_wavelengths": 0.465, "birefringence_at_589_nm": 0.902, "abbe_number": null, "onset_of_direct_absorption_at_1_per_μm_eV": 1.37, "onset_above_band_gap_eV": 0.11, "onset_of_direct_absorption_at_10_per_μm_eV": 1.54, "direct_absorption_at_589_nm_per_μm": 18, "efficiency_of_an_ideal_solar_cell_0.5_μm_thick_by_direct_absorption_percent": 30.2}, "ground_state": {"method": "r²SCAN", "program": "dft", "energy_above_hull_meV_per_atom": 14, "magnetic_order": "antiferromagnetic"}, "notes_on_the_results": {"notes": ["Every transition is moved up by 0.81 eV, which makes the least direct gap 1.32 eV, as in HSE06. The band gap in HSE06 is 1.26 eV, and without phonons nothing is absorbed between the two. The spectrum's run in the DFT code moved the transitions up by 0.68 eV, and our own script moved them from there to HSE06's direct gap, keeping their dipoles and finding the change in ε₁ by the Kramers–Kronig relation.", "The transition across r²SCAN's least direct gap is forbidden or nearly so: its Kane energy 2|p|²/m is under 0.01 eV. The first transition at that point whose mean Kane energy is 1 eV or more lies 2.81 eV higher.", "The polarisations' onsets lie close together: their spread, from where one reaches 1 per μm to where all do, is 0.06 eV.", "Up to 8 eV, the mean ε₂, smoothed by 0.1 eV, has peaks of 7.0 at 2.3 eV, 7.8 at 3.0 eV and 9.4 at 5.1 eV.", "Light of 589 nm lies above the direct gap, so the index there is the real part of a complex one, which we haven't tested and which can change fast with the wavelength. The mean index doesn't rise from 656 nm to 486, where it is 3.39 and 2.81, so it has no Abbe number.", "The mean indices, the absorption, its onsets and the efficiency are from n and k averaged over the three principal polarisations, whose permittivities are the eigenvalues of the complex tensor. The electronic permittivity is the mean of those eigenvalues in the static limit, and so needn't be the mean index squared. At 589 nm the three polarisations have indices of 3.02, 3.84 and 3.89, and coefficients 4πk/λ of 6.3, 18 and 30 per μm. The principal polarisations aren't all linear here, so their indices differ from those of linear ones, which give the birefringence. Where the polarisations differ much, a real film or powder can be far from their mean, depending on its grains' size and orientation.", "Sunlight (AM1.5G) offers 37.2 mA/cm² above the band gap of 1.26 eV, of which a film 500 nm thick on a mirror, with no reflection at its front, absorbs 34.2 by direct transitions. With only the radiative loss of a perfect absorber with that gap, a film's efficiency would be 30.2%. That is as uncertain as the absorption near the edge.", "The shift exceeds the gap that it corrects, so the strength of the absorption near the edge is uncertain. Where that absorption is strong, the index is uncertain too, even at long wavelengths. In a magnet one shift for all transitions is crude, and those within an ion's own shell, which colour many such crystals, are missing. If p, d or f levels of Tl form a band edge, spin–orbit coupling mixes them, which can brighten a weak or forbidden transition, though not one that parity forbids."]}, "run_times": {"this_property": ["HSE06 single point with band energies (24 atoms, 18 k-points, bands at 11 k-points, spin-polarised): 2.3 min on 16 vCPUs (Intel Xeon).", "PBEsol+U single point (24 atoms, 8 k-points, spin-polarised): 26 s on 4 vCPUs (Intel Xeon).", "PBEsol+U single point, 7 runs (24 atoms, 8 k-points, spin-polarised): 11 to 31 s each on 16 vCPUs (Intel Xeon), summing to 2.0 min.", "PBEsol+U search for the lowest filling of the orbitals (24 atoms, 8 k-points, spin-polarised, light settings): 8.2 min on 4 vCPUs (Intel Xeon).", "HSE06 single point with band energies (24 atoms, 18 k-points, bands at 11 k-points, spin-polarised): 24 min on 32 vCPUs (Intel Xeon).", "r²SCAN single point with independent-particle optics (24 atoms, 96 k-points, 48-point k-mesh for the optics, 256 bands, k·p interpolation between the k-points, spin-polarised): 3.3 min on 16 vCPUs (Intel Xeon).", "r²SCAN single point with independent-particle optics (24 atoms, 96 k-points, 1 k-point for the optics, 74 empty bands, spin-polarised): 1.8 min on 16 vCPUs (Intel Xeon).", "Together these used 16 vCPU-hours.", "Of these, the runs added for an absorption spectrum (methods run: r²SCAN) used 82 vCPU-minutes.", "A calculation may also rest on runs that weren't added for it."]}}